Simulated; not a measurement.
{"formula": "Rb2Ag2ZrSe4", "space_group": "C222", "property": "band gap", "method": {"name": "HSE06, without phonons or spin–orbit coupling, but for the values that name the coupling", "program": "dft", "known_error": "In our tests on nine compounds of Cu with an early transition metal, HSE06 was usually too wide, by 0.3 eV on average, and in two such oxides of Ag it was within 0.25."}, "notes": ["Coordinates of k are in the reciprocal axes of the conventional cell."], "structure": {"cell": {"a": 6.198, "b": 13.834, "c": 6.181}, "sites": [["Rb", "4k", 0.25, 0.25, 0.2655], ["Ag", "2a", 0, 0, 0], ["Ag", "2c", 0.5, 0, 0.5], ["Zr", "2b", 0, 0.5, 0], ["Se", "8l", 0.2344, 0.3899, 0.7665]], "relaxed_in": "r²SCAN+rVV10", "starting_structure": "a calculated one, made by putting other elements into a structure from the Materials Project or the Crystallography Open Database and relaxing it with the learned potential PET-OMat"}, "values": {"band_gap_eV": 2.55, "gap_type": "indirect", "valence_top_at": "zone-boundary point k = (0, 0, 0.5)", "conduction_bottom_at": "Γ", "least_direct_gap_eV": 2.87, "least_direct_gap_at": "zone-boundary point k = (0, 0, 0.5)", "band_gap_with_spin_orbit_eV": 2.55}, "ground_state": {"method": "r²SCAN+rVV10", "program": "dft", "energy_above_hull_meV_per_atom": 0, "band_gap_eV": 2.08, "magnetic_order": "none"}, "notes_on_the_results": {"notes": ["Spin–orbit coupling doesn't change the gap in r²SCAN on this structure, and so is taken not to change HSE06's."]}, "run_times": {"this_property": ["HSE06 single point with band energies (9 atoms, 36 k-points, bands at 4 k-points): 23 s on 16 vCPUs (AMD EPYC).", "r²SCAN single point, 2 runs (9 atoms): 22 s (36 k-points) and 49 s (144 k-points) on 4 vCPUs (Intel Xeon).", "r²SCAN single point with band energies, 3 runs (9 atoms, 36 k-points): from 12 s (bands at 16 k-points) to 27 s (bands at 7 k-points) on 4 vCPUs, summing to 60 s.", "r²SCAN+SOC single point with band energies (9 atoms, 36 k-points, with a search for the band edges over many further k-points): 41 s on 16 vCPUs (AMD EPYC).", "Together these used 26 vCPU-minutes.", "Of these, the runs added for a study of the band edges with spin–orbit coupling (methods run: r²SCAN, r²SCAN+SOC) used 20 vCPU-minutes.", "A calculation may also rest on runs that weren't added for it."]}}